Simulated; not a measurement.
{"property": "adsorption energy", "adsorbate": "HexSH", "adsorbate_name": "hexanethiol", "adsorbate_formula": "C6H14S", "surface": "TiN(111), with a full layer of O in the places of the next N", "series": ["Adsorption of H2S and the thiols, RSH, on TiN(111), with a full layer of O in the places of the next N, changing the group R", "Adsorption of HexSH on TiN(111), changing how the surface is ended"], "definition": "The energy of the slab with one adsorbate, less those of the relaxed clean slab and the free adsorbate, so that a negative one means binding. It has no zero-point, thermal or spin–orbit term.", "method": "Plane-wave PAW DFT, with a dipole correction and Gaussian smearing of 0.2 eV, extrapolated to none. r²SCAN+rVV10 relaxed the slabs at a cutoff of 570 eV with a shifted 2×2 mesh, and their energies are single points with a shifted 3×3 mesh. rev-vdW-DF2 and vdW-DF2 each relaxed the lowest structure and its references again, with no search of its own (so a looser form may be lower in it) and with the slab scaled to its own lattice, at 510 eV (570 for vdW-DF2). The free adsorbate is in a box, at Γ with 0.01 eV of smearing, relaxed from a conformer that the learned potential OrbMol chose. The DFT code's cutoffs are the middle of a smooth edge, and its single points have its search for lower electronic states. The slab's runs have no spin.", "slab": "The slab was cut from the bulk crystal, with 7 atomic layers, of which 4 are Ti. The lowest 3 are held at the bulk's places. A held layer of O covers its back. Its pattern was then repeated in a wider cell. Its cell has 76 Ti, 57 N and 38 O, and one adsorbate on one side, which is 0.68 per nm².", "search": "The learned potential PET-MAD with D3 and another learned potential proposed poses from 240 starts and 48 further moves. DFT took a few steps in 10 trials, and went on to relax 4. The search was for the whole molecule, and didn't look for its reactions, whose products may lie much lower. Starts were put in contact, so a barrier may lie between the gas and a structure here.", "known_errors": "This sort of face wasn't checked against measurements. On others r²SCAN+rVV10 mostly bound small adsorbates too strongly, with mean errors of 23% for atoms, radicals and CO on bare metals, 31% for other molecules there and 41% on bare conducting compounds. Against the RPA on its own structures, on Cu, Ru, Mo and TiN, r²SCAN+rVV10 bound molecules more strongly by 0.42 eV on average (44%, in 38 cases), and atoms and radicals by 0.45 eV (12%, in 17). rev-vdW-DF2 did so by 21% and 13%. In 70 random cases, two searches that were at least as thorough as this one differed by over 0.05 eV in five (by up to 1.2 eV, or about 50%), and in a sixth only one of them found a minimum with the molecule whole. So a lower structure is missed in a few per cent or more. In 25 cases, 1.3 to 2 times the area moved the energy by 0.02 eV on average (1%), and 0.19 at most. On ten metallic faces two more held layers moved CO's and O's energies by 0.06 eV on average (2%), and by 0.13 at most.", "notes": ["The full, ordered layer is an idealised ending."], "doubts": ["Some of these results are doubtful; see the notes after them."], "adsorption_energy_eV": {"r²SCAN+rVV10": -0.74, "rev-vdW-DF2": -0.64, "vdW-DF2": -1.24}, "agreement": "The 3 functionals agree on the sign. They span 0.60 eV, or 81% of r²SCAN+rVV10's value.", "log10_of_the_desorption_rate_per_s": {"about": "Only an estimate, which takes the binding energy for the barrier. Its prefactor of 1e16 per second is assumed, and could be off by two or three powers of ten. Each 0.1 eV of error in the energy is about another, and r²SCAN+rVV10 mostly binds too strongly, so the true rate is probably higher, and may lie outside the range. A reaction may come first.", "150 °C": {"r²SCAN+rVV10": 7, "range_over_the_functionals": [1, 8]}, "300 °C": {"r²SCAN+rVV10": 9, "range_over_the_functionals": [5, 10]}}, "in_r²SCAN+rVV10": {"geometry": {"about": "A bond here is a distance within 0.4 Å of the sum of two covalent radii, or 0.3 Å with H.", "binding": "Its S is bonded to 1 Ti of the surface.", "bonds_to_the_surface": {"adsorbate S (which had bonds to 1 C and 1 H) to surface Ti (which had 3 N and 3 O among its neighbours)": {"ang": [2.67], "bond_index_ICOBI": [0.44]}}, "height_of_its_lowest_S_over_the_outermost_O_ang": 2.3, "its_most_changed_bonds_free_and_adsorbed_ang": {"S–C": [[1.823, 1.837]]}, "angles_free_and_adsorbed_deg": {"at its bonded S": [[96.6], [97.8]]}, "largest_move_in_the_slab_but_for_H_ang": {"Ti": 0.56}, "shortest_distance_to_its_periodic_images_ang": 4.47}, "parts_of_the_energy_eV": {"straining_the_slab": 0.58, "straining_the_adsorbate": 0.04, "between_its_periodic_images_without_the_slab": 0.0, "joining_the_two_in_those_shapes": -1.36}, "rVV10's_term_within_the_whole_eV": -0.5, "bader_charges_e": {"net_on_the_adsorbate's_atoms": 0.21, "at_its_closest_bonds_before_and_after": {"adsorbate S (which had bonds to 1 C and 1 H)": [0.0, 0.03], "surface Ti (which had 3 N and 3 O among its neighbours)": [2.09, 2.16]}}, "dipole_of_the_free_adsorbate_debye": 1.62, "work_function_clean_and_covered_eV": [5.63, 4.79], "d_band_centre_of_the_clean_site_from_the_fermi_level_eV": {"Ti": 0.69}, "other_relaxed_structures": [{"binding": "Its S is bonded to 1 Ti of the surface.", "closest_bonds": ["adsorbate S (which had bonds to 1 C and 1 H) to surface Ti (which had 3 N and 3 O among its neighbours), 2.63 Å"], "energy_from_the_same_zero_eV": -0.7}, {"binding": "No atom of it is within bonding distance of the surface, and it has no ordinary hydrogen bond.", "energy_from_the_same_zero_eV": -0.61}], "structure": {"about": "In Å, from the slab's nearest atom, with z along the outward normal.", "cell_ang": [[13.02, 0.0, 0.0], [-6.51, 11.276, 0.0], [0.0, 0.0, 33.0]], "adsorbate": ["C -0.58 2.52 3.81", "C 0.03 1.39 2.99", "C 0.53 0.23 3.85", "C 1.19 -0.87 3.02", "C 1.67 -2.05 3.85", "C 2.35 -3.13 3.03", "S 3.92 -2.51 2.32", "H -0.93 3.32 3.16", "H 0.15 2.94 4.50", "H -1.43 2.17 4.39", "H 0.86 1.78 2.39", "H -0.71 1.01 2.28", "H 1.25 0.61 4.59", "H -0.30 -0.19 4.42", "H 2.04 -0.43 2.47", "H 0.49 -1.22 2.26", "H 0.81 -2.51 4.35", "H 2.34 -1.71 4.65", "H 2.62 -3.99 3.65", "H 1.72 -3.48 2.21", "H 4.62 -3.66 2.38"], "nearest_atoms_of_the_slab": ["O 0.00 0.00 0.00", "O 2.70 -1.14 0.05", "O 0.35 -2.97 0.02", "O 3.06 -4.22 0.06", "Ti 3.78 -2.58 -0.35", "O 5.57 -2.38 0.06", "O 2.40 1.78 0.02", "O -0.33 2.96 0.02", "O -2.73 1.18 0.02", "O 5.83 -5.35 0.02", "Ti 0.71 1.57 -0.89", "Ti 1.01 -1.40 -0.99", "Ti 1.36 -4.36 -0.99", "O 0.69 -5.95 0.02", "Ti -1.71 -0.20 -0.93", "O -2.39 -1.79 0.01", "Ti 3.45 0.41 -0.97", "Ti 6.54 -3.79 -0.98", "Ti -2.05 2.76 -0.92", "Ti 4.14 -5.57 -0.98", "O -3.08 4.14 0.02"]}}, "as_the_other_functionals_relaxed_it": {"rev-vdW-DF2": {"lattice_longer_by_percent": 0.1, "bond_from_its_S_to_Ti_ang": 2.7}, "vdW-DF2": {"lattice_longer_by_percent": 2.5, "binding": "Its S is bonded to 1 Ti of the surface. Within the slab 3 Ti–N bonds opened.", "bond_from_its_S_to_Ti_ang": 2.56}}, "orbital_levels_from_the_vacuum_eV": {"about": "An empty level within 1.2 eV of the vacuum is left out.", "r²SCAN+rVV10": {"free_adsorbate": {"highest_filled": -5.74}}}, "notes_on_the_results": {"doubts": ["In vdW-DF2 the adsorbate moved the slab otherwise than in r²SCAN+rVV10, by up to 1.0 Å."]}, "runs_below": "They are those on the slab with its adsorbate, and any that ran out of memory. The references' had like inputs, and are left out with their warnings. The first steps were stopped after six on purpose, which the DFT code can call a failure.", "run_times": ["run in the DFT code that needed more memory, 11 runs: 40 to 615 s each on 8 vCPUs (AMD EPYC, Intel Xeon).", "relaxations with a learned potential, and not DFT (192 atoms): 37 s on one shared H100.", "search for poses with the learned potential PET-MAD-S 1.6.0 and D3 (192 atoms): 1,651 s on 16 vCPUs (Intel Xeon).", "r²SCAN+rVV10 first steps from several poses in the DFT code, 3 runs (192 atoms): 1,430 to 3,412 s each on 16 vCPUs (Intel Xeon).", "r²SCAN+rVV10 relaxation, 3 runs (192 atoms): 195 to 3,139 s each on 16 vCPUs (AMD EPYC, Intel Xeon).", "r²SCAN+rVV10 single point, 4 runs (192 atoms): 368 to 1,550 s each on 32 vCPUs (AMD EPYC, Intel Xeon).", "rev-vdW-DF2 relaxation (192 atoms): 1,087 s on 16 vCPUs (Intel Xeon).", "rev-vdW-DF2 single point (192 atoms): 185 s on 32 vCPUs (Intel Xeon).", "vdW-DF2 relaxation (192 atoms): 973 s on 16 vCPUs (AMD EPYC).", "vdW-DF2 single point (192 atoms): 338 s on 32 vCPUs (Intel Xeon).", "run in the DFT code that needed more memory: 967 s on 16 vCPUs (AMD EPYC)."]}